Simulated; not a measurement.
{"formula": "SrLa4Cr5O15", "space_group": "C2/m", "property": "orbital make-up of the electronic states", "method": {"name": "r²SCAN+U (U = 1 eV on Cr), with Löwdin's projections of the states", "program": "our DFT code", "known_error": "In our tests on eleven compounds of Cr to Ni, VASP's U, which acts on other orbitals than our DFT code's, gave the d states 1 to 9 points more of the valence edge, in one made the lowest empty state another band's, and moved the d states' centre up by up to 0.4 eV and the anion's p down by up to 0.6 in the five where those were compared, while another choice of orbitals often changes a share by 10 to 60% of itself."}, "notes": ["Our DFT code projects the states on free atoms' orbitals, made orthogonal by Löwdin's method, and our own script averages over energy, so counts and shares are approximate.", "A shell's centre is the mean energy of the middle 80% of its filled states, over all its element's atoms, and its marks are the means around their 10% and 90% points. Its count includes its share of the bonds, so a formally empty shell has one too.", "What a shell has below the lowest energy that is counted, as in the 2s bands of N, O and F, is left out, so its count can be short.", "Energies are from the Fermi level, and states are counted down to −12 eV. A shell may have gaps between its marks, so its centre is a mean and needn't be a level. Weight in a distant band can pull a mark far out, and the centre too.", "The U lowers the filled states of the shell that it acts on and raises the empty ones, so these figures depend on its size.", "Densities of states are of both spins, and are converged to about 5%, except beside narrow peaks and in dips. Those at the Fermi level are averaged over about 0.1 eV, so beside a steep edge they take in its tail.", "The rest of the states lies in shells that aren't named, such as most elements' outer s, or in no orbital, as between the atoms. Most metals' empty p shells aren't projected on, so their neighbours' counts and shares take in part of that weight.", "The empty d shell of Sr is projected on for the shares, and not for the counts.", "The d shells of Sr and La are wide enough to take in part of the neighbours' states, so their weight in the filled states and at the Fermi level can be too high.", "The f shell of La is empty in the free atom, so its count is mixed in from other states, and its weight in the filled states and at the Fermi level depends much on the projection.", "The remaining notes are on the crystal's structure and ground state.", "r²SCAN+U can choose the wrong magnetic order, or give one to a crystal that really has none."], "caution": "The crystal's structure or ground state is in some doubt; see the notes after the results.", "values": {"filled_shells": {"La 5d": {"electrons_per_atom": 1.1, "centre_eV": -3.75, "lower_mark_eV": -5.4, "upper_mark_eV": -1.2}, "La 4f": {"electrons_per_atom": 0.2, "centre_eV": -2.66, "lower_mark_eV": -4.9, "upper_mark_eV": -0.7}, "Cr 3d": {"electrons_per_atom": 4.1, "centre_eV": -2.7, "lower_mark_eV": -5.2, "upper_mark_eV": -0.2}, "O 2p": {"electrons_per_atom": 4.9, "centre_eV": -3.43, "lower_mark_eV": -5.4, "upper_mark_eV": -1.4}}, "states_at_the_fermi_level_per_eV_per_atom": 0.5, "mean_states_per_eV_per_atom_in_ranges_from_the_fermi_level": {"−1.5 to 0 eV": 0.44, "−0.3 to 0 eV": 0.77, "0 to 0.3 eV": 0.14, "0 to 1.5 eV": 0.028}, "shares_at_the_fermi_level_percent": {"Cr 3d": 57, "O 2p": 37, "La 5d": 3, "La 4f": 1, "the rest": 2}, "states_at_the_fermi_level_per_eV_per_atom_of_its_element": {"Sr 4d": 0.05, "La 5d": 0.078, "La 4f": 0.037, "Cr 3d": 1.43, "O 2p": 0.31}}, "structure": {"cell": {"a": 16.357, "b": 5.476, "c": 6.694, "beta": 105.58}, "sites": [["Sr", "2a", 0, 0, 0], ["La", "4i", 0.1995, 0, 0.7998], ["La", "4i", 0.4015, 0, 0.6015], ["Cr", "2c", 0, 0, 0.5], ["Cr", "4i", 0.2002, 0, 0.2994], ["Cr", "4i", 0.4002, 0, 0.1004], ["O", "2b", 0, 0.5, 0], ["O", "4f", 0.25, 0.25, 0.5], ["O", "4i", 0.1012, 0, 0.4033], ["O", "4i", 0.3018, 0, 0.2073], ["O", "8j", 0.0506, 0.2541, 0.6946], ["O", "8j", 0.1544, 0.2535, 0.0993]], "relaxed_in": "r²SCAN+U (U = 1 eV on Cr)", "starting_structure": "a calculated one from the Materials Project"}, "ground_state": {"method": "r²SCAN+U", "program": "our DFT code", "energy_above_hull_meV_per_atom": 27, "magnetic_order": "antiferromagnetic"}, "notes_on_the_results": {"notes": ["Within 1.5 eV of the Fermi level the density of states, per eV and atom and averaged over about 0.1 eV, is highest (0.92) at −0.30 eV. It stays above half of that from −0.62 to +0.03 eV. Within 1.5 eV of the Fermi level it is lowest (0.000) at +1.40 eV.", "The remaining notes are on the crystal's structure and ground state.", "The crystal's relaxation began in space group Cm with 25 atoms in the primitive cell, and ended within 0.03 Å of the higher symmetry of space group C2/m.", "The electrons with a U may settle in several states, and this is the lowest that a search found in this cell.", "The ground state's Fermi level lies less than 0.1 eV below a gap of about 2.6 eV, with 2 holes between them for every 50 atoms. A functional without exact exchange, or a high symmetry, can spread out a carrier that the real crystal traps.", "The crystal comes out as a metal with its U, which suits insulators: a U favours moments, and an order of charges or orbitals that would open a gap can be missed."]}, "run_times": {"this_property": ["Our DFT code, r²SCAN+U single point with density of states, 2 runs (50 atoms, 7×7×7 k-mesh, 13×13×13 k-mesh for the density of states, spin-polarised): 18 to 19 min each on 32 vCPUs (AMD EPYC).", "Of these, the runs added for the analysis of the shells (methods run: r²SCAN+U) used 9.5 vCPU-hours.", "Of these, the runs added for the analysis of the Fermi level (methods run: r²SCAN+U) used 10 vCPU-hours.", "A calculation may also rest on runs that weren't added for it."]}}